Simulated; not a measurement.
{"formula": "CsClF4", "space_group": "I4/mcm", "property": "effective masses", "method": {"name": "r²SCAN without spin–orbit coupling or phonons, as the bare bands' conductivity masses, averaged over each edge's carriers at 300 K", "program": "The DFT code and BoltzTraP2 26.3.1", "known_error": "We have no test on bands as narrow as its holes', whose masses depend strongly on the functional, and whose real carriers often hop as small polarons, while in our tests the electrons' masses of 12 semiconductors were 8% off HSE06's."}, "notes": ["A carrier's mass is the harmonic mean over directions.", "The distance to the next band is the least at one k-point, among the states within 0.1 eV of the edge.", "A density-of-states mass gives the effective density of states at 300 K, and can lie under the conductivity mass where a band isn't parabolic.", "Coordinates of k are in the reciprocal axes of the conventional cell.", "The remaining notes are on the crystal's structure and ground state.", "The gap of a halide in r²SCAN is typically 25 to 35% too narrow, by our tests."], "values": {"electron_mass_mₑ": 2.3, "electron_masses_by_direction_mₑ": {"in the ab plane": 2.4, "along c": 2.2}, "electron_density_of_states_mass_mₑ": 2.1, "effective_density_of_conduction_states_at_300_K_per_cm3": 7.4e+19, "conduction_bottom_at": "zone-boundary point k = (0, 0, 1)", "distance_to_the_next_conduction_band_eV": 0.16, "hole_mass_mₑ": 14, "hole_masses_by_direction_mₑ": {"in the ab plane": 22, "along c": 8.0}, "hole_density_of_states_mass_mₑ": 19, "effective_density_of_valence_states_at_300_K_per_cm3": 2.1e+21, "valence_top_at": "near k = (0.31, 0, 0)", "distance_to_the_next_valence_band_eV": 0.0}, "structure": {"cell": {"a": 6.665, "c": 11.638}, "sites": [["Cs", "4a", 0, 0, 0.25], ["Cl", "4d", 0, 0.5, 0], ["F", "16l", 0.1364, 0.6364, 0.1102]], "relaxed_in": "r²SCAN", "starting_structure": "a calculated one, made by putting other elements into a structure from the Materials Project or the Crystallography Open Database and relaxing it with the learned potential PET-OMat"}, "ground_state": {"method": "r²SCAN", "program": "dft", "energy_above_hull_meV_per_atom": 15, "magnetic_order": "none"}, "notes_on_the_results": {"notes": ["The remaining notes are on the crystal's structure and ground state.", "The crystal lies 15 meV per atom above another structure of this formula, one from Alexandria in space group C2/c."]}, "run_times": {"this_property": ["r²SCAN single point with band energies, 3 runs (12 atoms, 32 k-points): from 6 s (bands at 1 k-point) to 12 s (bands at 25 k-points) on 4 vCPUs (Intel Xeon), summing to 29 s.", "r²SCAN single point with band energies, 3 runs (12 atoms, 32 k-points): from 6 s (bands at 166 k-points) to 22 s (bands at 320 k-points) on 16 vCPUs, summing to 39 s.", "BoltzTraP2, band interpolation and Boltzmann transport (12 atoms, 6 bands, 178 irreducible k-points): 4 s on 4 vCPUs (AMD EPYC).", "Together these used 13 vCPU-minutes."]}}